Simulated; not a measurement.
{"material": "amorphous Hf₈₃Ta₁₇ oxide", "nominal_atomic_percent": {"Hf": 26.9, "O": 67.59, "Ta": 5.51}, "how_its_cells_were_made": "The learned potential PET-MAD-S 1.6 cooled 6 melts of about 101 atoms (starting temperature 4100 to 4500 K) at 91 to 99 K/ps, with its pressure corrected to DFT's, to 45% of their starting temperature, and then to 300 K in a few ps. VASP, in r²SCAN+rVV10 without spin, then relaxed each glass's atoms and volume at 0 K. Springs kept the hot anions from pairing. So fast a quench leaves more disorder than a real glass has, and the composition may really crystallise or unmix.", "cell": "Number 4 of 6. One cell's values scatter about the glass's.", "atoms_in_the_cell": {"Hf": 26, "O": 67, "Ta": 6}, "structure": {"method": "A learned potential's quench, last relaxed in r²SCAN+rVV10 by our DFT code.", "cubic_cell_side_angstrom": 10.689, "positions_angstrom": {"Hf": [[8.86, 9.43, 2.09], [10.24, 4.25, 0.33], [7.09, 8.25, 6.86], [6.8, 0.6, 4.42], [3.91, 5.91, 7.38], [5.14, 8.15, 9.49], [6.5, 0.7, 7.64], [7.04, 4.34, 8.4], [3.93, 0.05, 0.45], [8.76, 8.82, 9.62], [5.82, 8.55, 1.92], [2.61, 0.14, 6.85], [3.17, 6.05, 0.54], [2.18, 2.98, 9.34], [0.82, 1.45, 1.87], [1.33, 9.15, 10.01], [2.06, 6.78, 4.87], [4.43, 2.79, 6.48], [10.44, 9.75, 4.75], [7.4, 6.0, 0.48], [0.62, 4.01, 4.27], [8.2, 4.02, 2.85], [2.89, 9.94, 3.56], [5.1, 3.08, 0.06], [0.53, 7.21, 1.97], [7.68, 1.28, 1.23]], "O": [[5.21, 7.59, 7.48], [9.15, 5.58, 1.54], [3.7, 6.58, 9.28], [6.48, 9.95, 5.94], [0.44, 0.23, 6.28], [0.88, 2.65, 0.24], [4.8, 0.73, 3.86], [8.09, 7.46, 5.21], [10.63, 7.56, 9.29], [3.37, 4.2, 10.55], [10.05, 8.37, 3.23], [1.0, 0.02, 3.53], [0.25, 3.14, 6.27], [6.54, 5.12, 2.17], [2.98, 0.97, 2.18], [7.46, 2.15, 3.18], [10.15, 8.61, 0.69], [6.92, 10.22, 2.55], [1.57, 1.34, 8.26], [9.82, 2.53, 8.79], [7.27, 7.41, 9.67], [8.72, 4.95, 9.61], [9.33, 4.55, 4.48], [3.41, 9.43, 9.62], [2.98, 1.67, 5.48], [4.0, 9.36, 2.05], [7.35, 6.17, 7.29], [6.29, 1.91, 5.97], [8.13, 10.29, 0.14], [5.75, 1.3, 0.75], [10.24, 3.32, 2.4], [3.7, 5.72, 2.51], [8.7, 10.44, 4.31], [5.58, 9.57, 0.14], [1.62, 10.69, 0.5], [9.64, 0.66, 1.86], [3.14, 3.82, 7.74], [2.01, 8.11, 3.27], [5.16, 7.05, 0.62], [1.87, 2.81, 3.23], [0.7, 5.93, 3.55], [7.69, 7.83, 1.52], [3.69, 1.78, 10.04], [2.99, 9.43, 5.47], [6.07, 4.78, 10.12], [4.51, 3.71, 4.61], [6.36, 2.43, 8.84], [5.68, 7.4, 3.57], [2.05, 4.82, 5.27], [0.73, 4.5, 9.08], [8.51, 0.75, 7.29], [6.79, 9.55, 8.49], [8.39, 3.9, 6.94], [5.42, 4.52, 7.18], [4.4, 0.87, 7.5], [4.61, 3.18, 2.04], [10.07, 5.89, 6.83], [0.44, 8.04, 5.56], [1.48, 9.14, 7.89], [4.1, 6.33, 5.28], [10.27, 10.32, 9.26], [2.01, 6.68, 7.04], [2.04, 7.76, 0.63], [1.08, 5.49, 0.89], [8.16, 3.16, 0.83], [6.87, 4.95, 4.59], [9.1, 8.52, 7.52]], "Ta": [[10.26, 0.89, 7.91], [3.76, 2.33, 3.44], [5.14, 5.63, 3.72], [10.2, 4.09, 7.64], [0.35, 7.61, 7.46], [8.25, 5.68, 5.68]]}}, "density": {"method": "The volume that VASP's r²SCAN+rVV10 gave after the learned potential's quench.", "known_error": "It was 4% from the measured density (root mean square) in 45 oxide glasses and dense films.", "g_per_cm3": 9.24}, "thermal_conductivity": {"method": "Calculated by the harmonic theory of Allen and Feldman, in r²SCAN+rVV10 without spin, by our plane-wave PAW DFT code. That relaxed the cell's atoms again at its volume, to 0.003 eV/Å, and found its force constants by perturbation theory, at 500 eV and Γ. They were interpolated to 4×4×4 wavevectors, with the long-ranged forces of the Born charges. A mode's diffusivity sums its couplings to the others by the heat flux, and we gave that sum's delta function a Gaussian's standard deviation of 1.1 meV, which is four spacings of the lower half of the modes. The modes have Bose–Einstein statistics, and the structure is frozen at every temperature. Anharmonicity, the long free paths of sound waves, any electrons' heat and a film's interfaces are left out.", "known_error": "It usually reads low, and it failed its check on films. For about 55 bulk oxide glasses at room temperature, it gave a median 0.8 of the measured value, and 0.65 to 1.1 for eight in ten. About a quarter of those were measured as diffusivities, which we multiplied by our own heat capacities. For 19 oxide and nitride films the median was 0.8 too, but that range was 0.5 to 1.6, and it predicted the changes between one laboratory's films no better than assuming none. In–Zn and In–Ga–Zn oxides read 0.45 to 0.75, and no oxide of Hf or Zr could be checked. Other temperatures are nearly unchecked, and the cold values can be much lower still, as Si₃N₄'s was at 100 K.", "at_300_k_w_per_m_k": 0.828, "along_x_y_and_z_at_300_k_w_per_m_k": [0.85, 0.829, 0.805], "by_temperature_w_per_m_k": {"100 K": 0.401, "150 K": 0.557, "200 K": 0.676, "250 K": 0.764, "300 K": 0.828, "400 K": 0.909, "500 K": 0.954, "600 K": 0.981}}, "dielectric_response": {"method": "Perturbation theory in r²SCAN+rVV10 by our DFT code, on a shifted 2×2×2 mesh, with the ions' part from the harmonic modes at Γ. One soft mode can dominate that part in a cell.", "known_error": "These weren't themselves checked against measurements. In 356 oxide cells both constants were a median 2% above those of a method in VASP, whose static constant erred by about 25% against measured oxides. That one was 1.6 to 1.8 times too high for five of nine films with much La or Zr, and only 0.4 to 0.6 of the four highest measured constants, those of Nb₂O₅, SrTa₂O₆, LaLuO₃ and a bismuth borate.", "electronic_dielectric_constant": 4.45, "static_dielectric_constant": 21.8, "mean_born_charges_e": {"Hf": 5.13, "O": -2.53, "Ta": 5.98}}, "run_times": ["r²SCAN+rVV10 relaxation, perturbation theory with a field and Allen–Feldman sums in our DFT code (99 atoms): 806 s on 16 vCPUs (AMD EPYC)."]}